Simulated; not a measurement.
{"property": "XPS core-level shifts at a defect", "host": "silicon", "formula": "Si", "space_group": "Fd-3m", "defect": "B on a site of Si next to Pt on a site of Si", "symbol": "B_Si–Pt_Si(-1)", "charge": -1, "series": ["Core-level shifts of B in silicon", "Core-level shifts of the host's atoms around a guest on a site of Si next to Pt on a site of Si in silicon"], "method": "Every value is calculated by DFT, and not measured, in the plane-wave PAW program VASP 6.6.1. The cell has 216 sites, on a lattice from r²SCAN in our DFT code, with one mean-value k-point, a cutoff of 320 eV and the PAW files B_GW, Pt and Si_GW. The start is the lowest state of this charge in an earlier search of many sites, shapes and spins, in r²SCAN and HSE06. Its relaxation is in the meta-GGA r²SCAN, as a closed shell. That state's bonds, charges and core levels are used to choose at most three atoms, within 5.5 Å of the defect. On that structure, r²SCAN, the screened hybrid HSE06 and the GGA PBEsol give each one's binding energy as the difference of two total energies (ΔSCF), without and with a whole core hole. Its electron leaves the cell, the valence electrons relax, and the atoms and the other core electrons are held. The hole has no spin, and there is no spin–orbit coupling. Such an energy holds a constant of the PAW file, so only its shift is given, from a reference in the same supercell. Our own code aligns each cell with the perfect one by its far atoms' core levels, and takes out the potential of a charged defect's images, as Kumagai and Oba's point charges (Phys. Rev. B 89, 195205) in the crystal's calculated static permittivity. The warm-ups start from neutral atoms' density, which in a charged cell draws a harmless warning from VASP's mixer (BRMIX).", "definitions": "A positive shift is to a higher binding energy. It's that between two peaks of one sample, with one Fermi level, in the limit of few defects. A defect that moves the Fermi level also moves all the peaks together, which isn't counted. A charged defect's own potential is counted, with no screening by free carriers or by a nearby defect of the other sign. The initial-state part is from the Kohn–Sham core level in the ground state, and the screening part is the rest, which is negative where the electrons screen the hole better than at the reference. The final state is the one that an SCF with a closed shell reached, and there are no satellites, widths or intensities. Few atoms lie beside a dilute defect, so a shift doesn't show that its peak could be seen. A small v is a vacancy.", "lab_check": "This method missed its lab check, whose mark was a mean miss of 25%. On 36 shifts of a host's atom with one or two known bonds changed, r²SCAN's mean miss was 0.63 eV, or 56% of the measured shifts' mean size (59% in HSE06 and 52% in PBEsol). Of the 34 that were measured at 0.3 eV or more, it gave 33 the right sign and 1 almost no shift, but it gave the smaller shift of Si–H in silicon the wrong sign. All are lines of O, C, Si, Ge or As, so no metal's line was checked, and none was measured at a lone defect in a bulk crystal. They are of the same bond at a surface, at an interface or in a film, where its strain, screening and charge differ. Our shift was too large in 13 of the 14 where our defect was charged (mostly O–H), and too small in 15 of the 22 where it was neutral. On 6 shifts between two forms of a guest, mostly in heavily doped or implanted samples, r²SCAN's mean miss was 2.55 eV (89%), with every sign right. Most of that miss is from two shifts in SiO₂ between forms of opposite charge, which it made about 2.5 times too large.", "known_error": "In our tests in r²SCAN, a cell about twice as large moved 35 shifts at 16 charged defects by a mean 0.02 eV (1.5% of their mean size) and at most 0.08, and 12 shifts at 6 neutral ones by a mean 0.04 eV (6%) and at most 0.15, at a deep defect in silicon. A cutoff of 600 eV with harder PAW files for the light elements moved 20 shifts by a mean 0.01 eV (0.7%). Like atoms' core levels in the perfect cells differ by up to 0.04 eV, and mostly by under 0.01, so a shift of under 0.1 eV means little. Searching 61 defects again, with three times the random moves, found a lower state at 7 of their 183 stable charges (4%).", "notes": ["Of the reference Pt_Si(0): In the search for starts, another spin was too close to this closed shell to tell which is lower.", "With one k-point, atoms that should be alike beside a deep defect in silicon can differ in their places and shifts, and the most shifted of them is the one given. ", "In our test on one pair of gas molecules, the frozen core of this PAW file for B made the B 1s shift 7% larger than all-electron ΔSCF's in PySCF.", "In our tests on a few gas molecules, the frozen core of this PAW file for Si made Si 2p shifts about 10% larger than all-electron ΔSCF's in PySCF with bonds to F or Cl, and about 20% with bonds to O."], "run_times": ["r²SCAN relaxation in VASP, with core levels and a triplet's single point, 3 runs (216 atoms): 633 to 920 s each on 16 vCPUs (AMD EPYC, Intel Xeon).", "r²SCAN relaxation of the perfect cell in VASP, with core levels and Bader charges (216 atoms): 466 s on 16 vCPUs (AMD EPYC).", "r²SCAN single point in VASP, and its Bader charges in critic2 (216 atoms): 447 s on 16 vCPUs (Intel Xeon).", "r²SCAN single points without a core hole and with each, in VASP, from a semilocal warm-up, 4 runs (216 atoms): 386 to 1,122 s each on 16 vCPUs (AMD EPYC, Intel Xeon).", "HSE06 single point without a core hole, in VASP, from a semilocal warm-up, 3 runs (216 atoms): 838 to 1,251 s each on 16 vCPUs (AMD EPYC).", "HSE06 single point with a core hole, in VASP, from a semilocal warm-up, 4 runs (216 atoms): 870 to 1,416 s each on 16 vCPUs (AMD EPYC, Intel Xeon).", "PBEsol single points without a core hole and with each, in VASP, from a semilocal warm-up, 3 runs (216 atoms): 297 to 931 s each on 16 vCPUs (AMD EPYC).", "PBEsol single point without a core hole, in VASP, from a semilocal warm-up (216 atoms): 156 s on 16 vCPUs (AMD EPYC)."]}